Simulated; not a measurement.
{"material": "Im-3m Ra(111) on Fm-3m AcH₂(111)", "family": "joints between two conductors", "design": {"substrate": "AcH2", "film": "Ra", "fit": 1}, "method": "One abrupt interface between two stoichiometric slabs in vacuum, at 0 K, with the film strained to the substrate. Indices are on the axes of each space group's standard setting. Each crystal was relaxed beforehand in r²SCAN+rVV10 in VASP. The learned potential PET-MAD ranked its faces and endings, and with D3 chose the arrangement, and but for magnetic metals and some other magnets set the film's thinning and inner displacements and each slab's far face, which DFT holds as they are. r²SCAN+rVV10 in our DFT code (PAW, 480 eV, dipole correction) relaxed up to 6 Å on each side of the interface, and the same atoms of each slab alone, for up to three pairs of endings. The values are those of the pair with the highest work of separation less the cost of its two cuts, which is the potential's less what the bare slabs gain in DFT.", "check_against_measurements": {"summary": "The works were compared with published values for 30 pairs. The 6 pairs of solid elements, whose values rest on estimated surface energies, were 0.27 J/m² off (root mean square), but the 24 of a metal on a carbide, nitride or boride, mostly measured as liquid drops and then raised by 28% (the median by which the solid metals' calculated surface energies exceed their liquids' measured surface tensions), were 1.3 J/m² too high on average, and their differences hardly beat predicting none (1.15 against 1.26 J/m²). The work functions of 41 faces, nearly all of elements, were 0.31 eV off, and 0.11 eV too low on average. Works between other compounds, and the distance, are unchecked. About a fifth of the library was added after this comparison: most of its magnets, ordered alloys and semimetals, every crystal of over 24 atoms, and those with Pr, Nd or a noble gas.", "properties": {"work of separation": {"bar": "missed, with an error in a change of 1.18 J/m², against a bar of 0.45 and 1.44 for predicting no change", "least_change_taken_as_resolved": "1.45 J/m²"}, "contact potential": {"bar": "missed, with an error in a change of 0.41 eV, against a bar of 0.30 and 0.82 for predicting no change", "least_change_taken_as_resolved": "0.45 eV"}}}, "warnings": ["Nothing tests how far the two crystals would react in time, or whether this interface could be grown. Other faces, endings or oxygen contents can give very different values."], "caution": "Some of these results are doubtful; see the notes after them.", "substrate": {"formula": "AcH2", "space_group": "Fm-3m", "lattice_lengths_A": [5.901, 5.901, 5.901], "face": "(111)", "cells_in_the_ending": 1, "outer_planes_before_relaxing": "H, Ac at 0.9 Å, H at 1.7 Å", "on_the_relaxed_bare_face": "each element's outermost atom lies at a depth of 0.0 Å for H and 1.0 Å for Ac", "bare_work_function_eV": 2.33}, "film": {"formula": "Ra", "space_group": "Im-3m", "lattice_lengths_A": [5.197, 5.197, 5.197], "face": "(111)", "cells_in_the_ending": 1, "outer_planes_before_relaxing": "Ra, Ra at 1.5 Å", "note": "The lattice lengths are the unstrained crystal's, and the bare levels the strained film's.", "bare_work_function_eV": 2.28}, "fit": "1 cell of Ra(111) on 3 of AcH₂(111), with [1-10] along [1-21], in 45.2 Å² and 44 atoms; the film is strained by −1.7% and −1.7% in the plane and +0.4% along its normal", "values": {"work_of_separation_J_per_m2": 0.63, "shortest_distance_across_A": 2.67, "contact_potential_eV": -0.05}, "standard_errors": {}, "definitions": {"work_of_separation_J_per_m2": "The energy to part the interface into two relaxed slabs, with the film still strained.", "shortest_distance_across_A": "The shortest distance between an atom of the substrate and one of the film.", "contact_potential_eV": "The film's work function less the substrate's, on the bare faces that join."}, "search": ["the learned potential PET-MAD, with D3's dispersion, relaxed 32 placings, and has a work of separation of 0.64 J/m² for this one", "AcH₂ ends, before relaxing and in one cell of its face, in H, Ac at 0.9 Å, H at 1.7 Å"], "other_endings": [], "bonding": "shortest distance across 2.67 Å (Ra–H, the film's atom first); contacts within 1.17 times their covalent radii and 0.7 Å of both atoms' shortest: Ra–H 2.2 per nm² at 2.67 Å", "structure": {"cell_A": [[0.0, 7.228, 0.0], [-6.259, -3.614, 0.0], [0.0, 0.0, 38.4]], "symbols": "H Ac H H Ac H H Ac H H Ac H H Ac H H Ac H H Ac H H Ac H H Ac H H Ac H H Ac H H Ac H Ra Ra Ra Ra Ra Ra Ra Ra", "substrate_atoms": 36, "positions_from_the_learned_potential_A": [[-4.18, 2.42, 7.14], [-4.18, 0.0, 7.89], [-2.1, 1.21, 8.71], [-4.17, 0.01, 10.38], [-2.08, 1.21, 11.26], [-4.17, 2.41, 12.06], [-2.09, 1.2, 13.77], [-4.17, 2.4, 14.59], [-4.18, -0.0, 15.42], [-4.18, 2.42, 17.13], [-4.18, 0.02, 17.95], [-2.09, 1.2, 18.88], [-0.01, 2.42, 7.14], [-0.01, 0.0, 7.89], [-4.19, -2.41, 8.71], [-6.25, -3.61, 10.38], [-4.17, -2.41, 11.26], [-6.26, -1.2, 12.06], [-4.17, 4.82, 13.77], [-0.0, 2.4, 14.59], [-6.26, 3.61, 15.43], [-6.25, -1.21, 17.13], [-0.01, 7.2, 17.95], [-4.18, 4.81, 18.67], [-2.09, -1.2, 7.14], [-2.09, 3.62, 7.89], [-0.02, 4.82, 8.71], [-2.08, 3.62, 10.38], [-6.26, 1.21, 11.26], [-2.09, 6.02, 12.06], [0.0, 4.82, 13.77], [-2.08, 6.02, 14.59], [-2.09, 3.61, 15.42], [-2.1, 6.01, 17.13], [-2.06, 3.6, 17.95], [-0.0, 4.81, 18.71], [-2.06, 1.18, 31.26], [-4.16, 4.8, 29.51], [-6.26, 1.19, 28.26], [-2.09, 1.2, 26.64], [-4.17, -2.4, 25.31], [-0.0, 4.81, 23.6], [-2.09, 1.21, 21.79], [-4.17, -2.4, 21.31]], "relaxed_positions_A": [[-4.18, 2.42, 7.14], [-4.18, 0.0, 7.89], [-2.1, 1.21, 8.71], [-4.17, 0.01, 10.38], [-2.08, 1.21, 11.26], [-4.17, 2.41, 12.06], [-2.09, 1.2, 13.77], [-4.17, 2.42, 14.62], [-4.19, 0.0, 15.52], [-4.18, 2.42, 17.16], [-4.18, 0.04, 18.03], [-2.09, 1.2, 18.88], [-0.01, 2.42, 7.14], [-0.01, 0.0, 7.89], [-4.19, -2.41, 8.71], [-6.25, -3.61, 10.38], [-4.17, -2.41, 11.26], [-6.26, -1.2, 12.06], [-4.17, 4.82, 13.77], [-0.0, 2.4, 14.62], [-6.26, 3.6, 15.52], [-6.24, -1.21, 17.16], [-0.03, 7.2, 18.03], [-4.17, 4.82, 18.65], [-2.09, -1.2, 7.14], [-2.09, 3.62, 7.89], [-0.02, 4.82, 8.71], [-2.08, 3.62, 10.38], [-6.26, 1.21, 11.26], [-2.09, 6.02, 12.06], [0.0, 4.82, 13.77], [-2.1, 6.03, 14.62], [-2.08, 3.62, 15.52], [-2.1, 6.01, 17.16], [-2.05, 3.6, 18.03], [-0.0, 4.82, 18.43], [-2.06, 1.17, 31.27], [-4.15, 4.79, 29.52], [-6.25, 1.18, 28.27], [-2.08, 1.19, 26.64], [-4.17, -2.42, 25.31], [0.0, 4.81, 23.42], [-2.08, 1.2, 21.88], [-4.17, -2.41, 21.32]], "largest_force_eV_per_A": 0.058}, "notes_on_the_results": {"warnings": ["In the joined cell, through much of the slab of Ra, some distances between neighbours have changed by about 0.3 Å beyond any strain, so it may no longer have the structure that is named."]}, "run_times": ["structure search with the learned potential PET-MAD and D3 (44 atoms): 91 s on 16 vCPUs (AMD EPYC).", "r²SCAN+rVV10 relaxation of a slab in our DFT code, 3 runs (8 to 44 atoms): 56 to 311 s each on 16 vCPUs (AMD EPYC).", "r²SCAN+rVV10 single point of a slab in our DFT code, 3 runs (8 to 44 atoms): 20 to 168 s each on 16 vCPUs (AMD EPYC, Intel Xeon)."]}